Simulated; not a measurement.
{"formula": "TlNiO3", "space_group": "Pnma", "property": "band gap", "method": {"name": "HSE06, without phonons or spin–orbit coupling", "program": "dft", "known_error": "In our tests HSE06 and r²SCAN disagreed on which magnets are half-metals, as on Co₂MnSi and Co₂FeSi, and we have no test of one spin's gap against measurement."}, "notes": ["HSE06 exaggerates a metal's splitting of the spins, and can make a half-metal of one that really has no such gap, or no moments.", "The calculation keeps the crystal's symmetry, so it could miss a gap that needs orbitals or charges to order, or atoms to pair.", "The remaining notes are on the crystal's structure and ground state.", "The measured crystal that matches it was made under high pressure, and may be only metastable at normal pressure.", "r²SCAN+U can choose the wrong magnetic order, or give one to a crystal that really has none."], "caution": "The crystal's structure or ground state is in some doubt; see the notes after the results.", "structure": {"cell": {"a": 5.373, "b": 7.611, "c": 5.25}, "sites": [["Tl", "4c", 0.0494, 0.25, 0.4844], ["Ni", "4a", 0, 0, 0], ["O", "4c", 0.457, 0.25, 0.6043], ["O", "8d", 0.2055, 0.5568, 0.7031]], "relaxed_in": "r²SCAN+U (U = 2.4 eV on Ni)", "starting_structure": "a measured one from the Crystallography Open Database"}, "values": {"band_gap_eV": 0.0, "gap_of_one_spin_eV": 2.26, "sizes_of_the_largest_moments_within_atomic_spheres_μB": {"Ni": 1.2}}, "ground_state": {"method": "r²SCAN+U", "program": "dft", "energy_above_hull_meV_per_atom": 54, "band_gap_eV": 0.0, "band_gap_with_spin_orbit_eV": 0.0, "magnetic_order": "ferromagnetic"}, "notes_on_the_results": {"notes": ["It is a half-metal in HSE06: the minority spin has a gap of 2.26 eV, with the Fermi level about 1.2 eV above the gap's lower edge.", "In r²SCAN+U it is a half-metal too.", "The remaining notes are on the crystal's structure and ground state.", "Another structure of this formula, a measured one (COD 4002507) in space group P2_1/c, lies 5 meV per atom below the crystal.", "The crystal comes out as a metal with its U, which suits insulators: a U favours moments, and an order of charges or orbitals that would open a gap can be missed."]}, "run_times": {"this_property": ["HSE06 single point with band energies, 2 runs (20 atoms, 90 k-points, bands at 14 k-points, spin-polarised): 14 to 15 min each on 16 vCPUs (AMD EPYC).", "PBEsol+U single point, 6 runs (20 atoms, 18 k-points, spin-polarised): 9 to 18 s each on 4 vCPUs (AMD EPYC), summing to 80 s.", "PBEsol+U search for the lowest filling of the orbitals (20 atoms, 18 k-points, spin-polarised, light settings): 13 s on 4 vCPUs (AMD EPYC).", "Together these used 7.6 vCPU-hours."]}}